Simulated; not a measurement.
{"formula": "ScRh4CuIn2", "space_group": "P4/mmm", "property": "orbital make-up of the electronic states", "method": {"name": "r²SCAN, with Löwdin's projections of the states", "program": "our DFT code", "known_error": "In our tests on 61 crystals, our DFT code and VASP agreed within 0.05 eV on a centre and 1 point on a share nine times in ten, but another choice of orbitals often changes a share by 10 to 60% of itself, and typically moves a centre by 0.1 eV, or by 0.3 for an early metal's d and 0.7 for a metal's p."}, "notes": ["Our DFT code projects the states on free atoms' orbitals, made orthogonal by Löwdin's method, and our own script averages over energy, so counts and shares are approximate.", "A shell's centre is the mean energy of the middle 80% of its filled states, over all its element's atoms, and its marks are the means around their 10% and 90% points. Its count includes its share of the bonds, so a formally empty shell has one too.", "Energies are from the Fermi level, and states are counted down to −12 eV, or −17 for Sc 3d, In 5s and In 5p. A shell may have gaps between its marks, so its centre is a mean and needn't be a level. Weight in a distant band can pull a mark far out, and the centre too.", "Densities of states are of both spins, and are converged to about 5%, except beside narrow peaks and in dips. Those at the Fermi level are averaged over about 0.1 eV, so beside a steep edge they take in its tail.", "The rest of the states lies in shells that aren't named, such as most elements' outer s, or in no orbital, as between the atoms. Most metals' empty p shells aren't projected on, so their neighbours' counts and shares take in part of that weight.", "The d shell of Sc is wide enough to take in part of the neighbours' states, so its weight in the filled states and at the Fermi level can be too high.", "These states are calculated without spin–orbit coupling, which would split In 5p."], "values": {"filled_shells": {"Sc 3d": {"electrons_per_atom": 1.7, "centre_eV": -2.46, "lower_mark_eV": -5.1, "upper_mark_eV": -0.7}, "Rh 4d": {"electrons_per_atom": 8.5, "centre_eV": -2.13, "lower_mark_eV": -3.9, "upper_mark_eV": -0.7}, "Cu 3d": {"electrons_per_atom": 9.7, "centre_eV": -2.16, "lower_mark_eV": -3.4, "upper_mark_eV": -0.8}, "In 5s": {"electrons_per_atom": 1.1, "centre_eV": -6.25, "lower_mark_eV": -7.7, "upper_mark_eV": -1.8}, "In 5p": {"electrons_per_atom": 2.1, "centre_eV": -3.27, "lower_mark_eV": -5.2, "upper_mark_eV": -0.9}}, "states_at_the_fermi_level_per_eV_per_atom": 0.4, "mean_states_per_eV_per_atom_in_ranges_from_the_fermi_level": {"−1.5 to 0 eV": 1.26, "−0.3 to 0 eV": 0.61, "0 to 0.3 eV": 0.29, "0 to 1.5 eV": 0.34}, "shares_at_the_fermi_level_percent": {"Rh 4d": 70, "In 5p": 10, "Cu 3d": 8, "Sc 3d": 6, "In 5s": 2, "the rest": 5}, "states_at_the_fermi_level_per_eV_per_atom_of_its_element": {"Sc 3d": 0.18, "Rh 4d": 0.57, "Cu 3d": 0.25, "In 5s": 0.025, "In 5p": 0.16}}, "structure": {"cell": {"a": 4.435, "c": 6.282}, "sites": [["Sc", "1a", 0, 0, 0], ["Rh", "4i", 0, 0.5, 0.2587], ["Cu", "1d", 0.5, 0.5, 0.5], ["In", "1b", 0, 0, 0.5], ["In", "1c", 0.5, 0.5, 0]], "relaxed_in": "r²SCAN", "starting_structure": "a calculated one from the Open Quantum Materials Database"}, "ground_state": {"method": "r²SCAN", "program": "our DFT code", "energy_above_hull_meV_per_atom": 8, "magnetic_order": "none"}, "notes_on_the_results": {"notes": ["Within 1.5 eV of the Fermi level the density of states, per eV and atom and averaged over about 0.1 eV, is highest (2.08) at the lower end of that range. Within 1.5 eV of the Fermi level it is lowest (0.15) at +0.40 eV."]}, "run_times": {"this_property": ["Our DFT code, r²SCAN single point with density of states (8 atoms, 384 k-points, 2,475-point k-mesh for the density of states): 16 s on 16 vCPUs (AMD EPYC)."]}}